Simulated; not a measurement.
{"material": "amorphous Hf₅₃Al₃₉Nb₈ oxide", "family": "amorphous high-κ oxides", "design": {"base": "Hf", "second": "Al", "second_percent": 39, "third": "Nb", "third_percent": 8, "fourth": null, "fourth_percent": 0, "nitrogen": 0}, "nominal_atomic_percent": {"Al": 13.71, "Hf": 18.63, "Nb": 2.81, "O": 64.85}, "method": "The learned potential PET-MAD-S 1.6 cooled 6 melts of about 97 atoms (starting temperature 3600 to 4400 K) at 79 to 97 K/ps, with its pressure corrected to DFT's, to 45% of their starting temperature, and then to 300 K in a few ps. r²SCAN+rVV10 then relaxed each glass's atoms and volume at 0 K. Springs kept the hot anions from pairing. So fast a quench leaves more disorder than a real glass has, and the composition may really crystallise or unmix. VASP then calculated the cells in r²SCAN+rVV10 at one k-point, without spin. A learned potential proposes how the ions follow a strain or a field, and directions in which it slides are pinned. That can leave one cell's modulus a fifth too high. The moduli are Voigt's averages, an upper bound. Neighbours are counted within 1.32 times the cation's usual distance to its three nearest anions, and their means are over the cations. The mean bond length averages each kind of bond's median. The formation energy is from the elements' crystals and molecules, with no correction. The electrons' responses are plain r²SCAN's. The spectrum is of independent electrons on a finer mesh, with the empty bands raised by HSE06's shift. Tauc's line is fitted where α is 30,000 to 200,000 per cm, and no gap is given where it ends well below the cells' lowest transitions. The index is at 633 nm, from ε∞ in a finite field, with that spectrum's dispersion.", "check_against_measurements": {"summary": "Against measurements on dense films and bulk glasses of oxides and oxynitrides, this method's mean error, and its root-mean-square error in a change, were: density 1% low and 5% (45 cases); Young's modulus 18% low and 21% (29 cases); index 1% high and 3% (34 cases); dielectric constant κ 3% low and 37% (76 cases); Tauc gap 13% low and 23% (31 cases, and 1 with no value). Over amorphous materials of all sorts, they were 1% high and 2% for 50 bond lengths, and 1% high and 13% for 53 coordination numbers. No formation energy or thermal conductivity was compared.", "properties": {"density": {"bar": "met", "least_change_taken_as_resolved": "12%"}, "Young's modulus": {"bar": "missed, with an error in a change of 21% (23% among films), against a bar of 11% and 64% for predicting no change", "least_change_taken_as_resolved": "26%"}, "refractive index": {"bar": "missed, with an error in a change of 4.1% among films, against a bar of 3.5% and 19% for predicting no change", "least_change_taken_as_resolved": "7%"}, "dielectric constant κ": {"bar": "missed, with an error in a change of 37% (45% among films), against a bar of 15% and 90% for predicting no change", "least_change_taken_as_resolved": "57%"}, "Tauc gap": {"bar": "missed, with an error in a change of 23%, against a bar of 9% and 39% for predicting no change", "least_change_taken_as_resolved": "26%"}, "mean bond length": {"bar": "missed, with an error in a change of 2.7% among films, against a bar of 2% and 22% for predicting no change", "least_change_taken_as_resolved": "4%"}, "mean coordination number": {"bar": "missed, with an error in a change of 13% (15% among films), against a bar of 10% and 69% for predicting no change", "least_change_taken_as_resolved": "17%"}}}, "density_g_per_cm3": {"mean": 6.974, "standard_error": 0.045, "cells": 6}, "youngs_modulus_gpa": {"mean": 141.476, "standard_error": 9.28, "cells": 6}, "refractive_index": {"mean": 1.971, "standard_error": 0.007, "cells": 4}, "static_dielectric_constant": {"mean": 14.938, "standard_error": 0.407, "cells": 4}, "tauc_gap_ev": {"mean": 4.568, "standard_error": 0.207, "cells": 4}, "mean_coordination": {"mean": 5.673, "standard_error": 0.046, "cells": 6}, "mean_bond_length_angstrom": {"mean": 2.004, "standard_error": 0.004, "cells": 6}, "formation_energy_ev_per_atom": {"mean": -3.467, "standard_error": 0.011, "cells": 6}, "neighbours": {"Al": {"O": {"number": 4.625, "median_distance_angstrom": 1.808}}, "Hf": {"O": {"number": 6.385, "median_distance_angstrom": 2.108}}, "Nb": {"O": {"number": 6.062, "median_distance_angstrom": 2.009}}, "O": {"Al": {"number": 0.979, "median_distance_angstrom": 1.808}, "Hf": {"number": 1.841, "median_distance_angstrom": 2.108}, "Nb": {"number": 0.257, "median_distance_angstrom": 2.009}}}, "spectrum": {"note": "Near and below the gap it includes the defect states that so fast a quench leaves.", "photon_energy_ev": [3.6, 4.1, 4.6, 5.1, 5.6, 6.1, 6.6, 7.1, 7.6], "epsilon_2": [0.0, 0.0, 0.015, 0.138, 0.503, 0.923, 1.443, 2.301, 3.106]}, "notes_on_the_results": {"remarks": ["HSE06's highest filled and lowest empty levels at Γ, which may be a defect's, lie 4.30, 4.82, 4.91, 4.55 eV apart in the cells. It puts the six levels on each side of the gap 1.15 eV further apart, on average, than r²SCAN does.", "Tauc's line is fitted to the cells' mean r²SCAN spectrum of independent electrons, raised by that much, where α is 30,000 to 200,000 cm⁻¹. α first reaches 10,000 cm⁻¹ at 4.95 eV and 100,000 cm⁻¹ at 5.95 eV.", "The cells' own indices are 1.987, 1.969, 1.973, 1.956, and those cells' mean density is 7.021 g/cm³."]}, "run_times": ["melt and quench on the learned potential PET-MAD-S 1.6, 6 runs (96 to 99 atoms): 4,808 to 5,244 s each on 4 vCPUs (AMD EPYC).", "r²SCAN+rVV10 relaxation in VASP, 6 runs (96 to 99 atoms): 235 to 590 s each on 16 vCPUs (AMD EPYC, Intel Xeon).", "r²SCAN response to a field in VASP, 4 runs (97 to 99 atoms): 803 to 1,854 s each on 16 vCPUs (AMD EPYC, Intel Xeon).", "r²SCAN+rVV10 force constants in VASP, 4 runs (97 to 99 atoms): 507 to 753 s each on 16 vCPUs (AMD EPYC, Intel Xeon).", "r²SCAN+rVV10 elastic constants in VASP, 6 runs (96 to 99 atoms): 755 to 1,216 s each on 16 vCPUs (AMD EPYC, Intel Xeon).", "HSE06 levels in VASP, 4 runs (97 to 99 atoms): 162 to 233 s each on 16 vCPUs (AMD EPYC, Intel Xeon).", "r²SCAN optical spectrum in VASP, 4 runs (97 to 99 atoms): 492 to 764 s each on 16 vCPUs (AMD EPYC, Intel Xeon)."]}